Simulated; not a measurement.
{"formula": "V3FeRu2", "space_group": "P4/mmm", "property": "Mössbauer parameters", "of": {"nucleus": "99Ru"}, "method": {"name": "r²SCAN", "program": "dft", "known_error": "In our tests its isomer shifts missed 11 measured ones by 0.06 mm/s on average, of a range of 1.9."}, "notes": ["The parameters are for atoms at rest. Velocities are for the γ ray of 89.4 keV. The coupling is eQVzz, for the excited level's tabulated quadrupole moment Q of +231 mb (Stone, IAEA, INDC(NDS)-0833, 2021).", "The hyperfine field rests on the calculated magnetic order, leaves out its orbital and dipolar parts, which can be as large, and isn't given as a value. In our tests on two oxides, with parallel spins, it was 0.9 and 2.9 times the measured one.", "The isomer shift is against Ru metal, from the density at the nucleus by a straight line that is fitted to the measured shifts of 11 sites. Four of those are complex ions, which we calculated in salts of our own choice. We haven't compared this nucleus's calculated couplings with measured ones.", "The gradients are those of the magnetic state, whose order, uneven filling of the orbitals or slight distortion can give a site a gradient or an asymmetry that the structure's symmetry forbids.", "The remaining notes are on the crystal's structure and ground state.", "r²SCAN puts the magnetic metals Cr, Fe and Co too low in energy beside many of their compounds, so one that has been made can seem unstable, most of all where that element is among its competing phases.", "r²SCAN can give a metal moments that are too large, or that the real one lacks, and can choose the wrong order."], "values": {"sites": {"Ru": {"isomer_shift_mm_per_s": 0.12, "quadrupole_coupling_mm_per_s": 0.09, "Vzz_1e21_V_per_m2": 1.14, "asymmetry": 0, "Vzz_axis": "along c", "contact_hyperfine_field_T": null}}}, "structure": {"cell": {"a": 2.962, "c": 8.902}, "sites": [["V", "1a", 0, 0, 0], ["V", "2g", 0, 0, 0.3418], ["Fe", "1d", 0.5, 0.5, 0.5], ["Ru", "2h", 0.5, 0.5, 0.1737]], "relaxed_in": "r²SCAN", "starting_structure": "a calculated one from the Alexandria database"}, "ground_state": {"method": "r²SCAN", "program": "dft", "energy_above_hull_meV_per_atom": 76, "magnetic_order": "ferrimagnetic"}, "notes_on_the_results": {"notes": ["At Ru the calculation gives a contact hyperfine field of +2.9 T, counted as positive along the crystal's net spin moment.", "By Löwdin's projections, Ru's d orbitals hold 7.36 electrons, and dxy + dx²−y² − (dxz + dyz)/2 − dz² is +0.01, with z along the axis of Vzz. These counts move charge from anions to cations, so they compare only between sites with like neighbours, and to about 0.03 electron. A positive imbalance makes Vzz more positive, but uneven p orbitals, which aren't counted, often outweigh it."]}, "run_times": {"this_property": ["r²SCAN single point with electric field gradients, 2 runs (6 atoms, spin-polarised): 56 s (2,250 k-points) and 1.9 min (5,120 k-points) on 16 vCPUs (Intel Xeon).", "r²SCAN single point (6 atoms, 1,152 k-points, spin-polarised): 2.2 min on 4 vCPUs (Intel Xeon).", "Together these used 53 vCPU-minutes."]}}